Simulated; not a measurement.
{"formula": "Zr15VO32", "space_group": "P1", "property": "band gap and magnetic moments under pressure", "method": {"name": "r²SCAN+U (U = 1 eV on V), from cells of slightly less and more volume with the shape and atoms relaxed, at 0 K", "program": "dft", "known_error": "In our tests of r²SCAN on nine mostly stiff crystals without moments, the gap's dE/d ln V was on average 1.0 eV from the measured one and its dE/dP 7 meV per GPa, though a soft crystal's error per GPa can be many times that, and those tests say nothing of a magnet's slopes."}, "notes": ["The remaining notes are on the crystal's structure and ground state.", "r²SCAN+U can choose the wrong magnetic order, or give one to a crystal that really has none.", "A U can give moments to a compound with one d electron that really has none, as it does the metal SrVO₃, and VO₂, whose ions really pair."], "caution": "Some of these results are doubtful; see the notes after them.", "values": {"gap_slope_with_pressure_meV_per_GPa": null, "gap_slope_with_log_volume_eV": null, "least_direct_gap_slope_with_log_volume_eV": null, "log_moment_slope_with_log_volume": null, "hydrostatic_bulk_modulus_GPa": 193}, "structure": {"cell": {"a": 5.176, "b": 10.287, "c": 10.709, "alpha": 98.96, "beta": 90.37, "gamma": 90.63}, "sites": [["Zr", "1a", 0, 0, 0], ["Zr", "1a", 0.0085, 0.0003, 0.5019], ["Zr", "1a", -0.002, 0.5074, 0.0067], ["Zr", "1a", 0.4194, 0.997, 0.7527], ["Zr", "1a", 0.4226, 0.5014, 0.254], ["Zr", "1a", 0.4222, 0.0012, 0.2502], ["Zr", "1a", 0.4922, 0.7256, 0.0388], ["Zr", "1a", 0.5141, 0.223, 0.5391], ["Zr", "1a", 0.5067, 0.7232, 0.5465], ["Zr", "1a", 0.5066, 0.2296, 0.0397], ["Zr", "1a", 0.914, 0.7165, 0.7937], ["Zr", "1a", 0.9181, 0.7271, 0.2932], ["Zr", "1a", 0.9265, 0.225, 0.7896], ["Zr", "1a", 0.9265, 0.2259, 0.2897], ["Zr", "1a", 1.0089, 0.5026, 0.5065], ["V", "1a", 0.4219, 0.4804, 0.7384], ["O", "1a", 0.1376, 0.8944, 0.8248], ["O", "1a", 0.1421, 0.8961, 0.3256], ["O", "1a", 0.1501, 0.3947, 0.3271], ["O", "1a", 0.1781, 0.4075, 0.8179], ["O", "1a", 0.2149, 0.14, 0.6591], ["O", "1a", 0.2068, 0.6373, 0.1666], ["O", "1a", 0.2091, 0.1404, 0.1577], ["O", "1a", 0.22, 0.6283, 0.6684], ["O", "1a", 0.1743, 0.6532, 0.9271], ["O", "1a", 0.2181, 0.1406, 0.9074], ["O", "1a", 0.2177, 0.6392, 0.4149], ["O", "1a", 0.2247, 0.1386, 0.4082], ["O", "1a", 0.2849, 0.3978, 0.0721], ["O", "1a", 0.284, 0.8942, 0.5755], ["O", "1a", 0.2768, 0.897, 0.0758], ["O", "1a", 0.304, 0.3962, 0.5751], ["O", "1a", 0.6594, 0.3396, 0.7161], ["O", "1a", 0.6399, 0.8323, 0.2186], ["O", "1a", 0.6502, 0.3342, 0.2162], ["O", "1a", 0.6449, 0.8319, 0.7193], ["O", "1a", 0.6702, 0.5839, 0.879], ["O", "1a", 0.7074, 0.0919, 0.882], ["O", "1a", 0.7087, 0.5877, 0.3862], ["O", "1a", 0.712, 0.0883, 0.3835], ["O", "1a", 0.7261, 0.092, 0.6354], ["O", "1a", 0.7248, 0.5863, 0.6343], ["O", "1a", 0.7179, 0.0906, 0.1324], ["O", "1a", 0.7175, 0.5912, 0.1341], ["O", "1a", 0.7821, 0.8321, 0.4701], ["O", "1a", 0.7671, 0.8337, 0.9665], ["O", "1a", 0.7946, 0.3299, 0.4688], ["O", "1a", 0.7941, 0.3325, 0.9624]], "relaxed_in": "r²SCAN+U (U = 1 eV on V)", "starting_structure": "a calculated one from the Materials Project"}, "ground_state": {"method": "r²SCAN+U", "program": "dft", "energy_above_hull_meV_per_atom": 17, "band_gap_eV": 1.68, "magnetic_order": "ferromagnetic", "kind_of_order_is_decided_in_this_method": false}, "notes_on_the_results": {"notes": ["With 2% less and more volume (steps of 0.02 in ln V), and the shape and atoms relaxed, in the same magnetic order, the pressure changes by +3.77 and −3.95 GPa, which is a bulk modulus of 193 GPa. Each 1% of volume changes a by 0.14%, b by 0.39% and c by 0.48%, and the angles too.", "The r²SCAN+U gap changes by −123 meV when squeezed and by +26 meV when stretched. Those make no single slope, as the bottom of the conduction bands moves to another k-point when squeezed. The squeezed side alone gives a dE/d ln V of 6.17 eV and the stretched side 1.31, and neither counts as a result.", "The least direct gap is given no slope, since the cell folds the bands of a smaller one.", "The moments are too weak for a slope, at 0.027 μB per atom. From the squeezed cell to the stretched one, the integral of the spin density's size is 0.026, 0.027 and 0.027 μB per atom.", "The remaining notes are on the crystal's structure and ground state.", "The magnetic order is undecided, since the lowest states are too close to rank with confidence."]}, "run_times": {"this_property": ["r²SCAN+U relaxation in a fixed cell, 11 runs (48 atoms, 72 k-points, spin-polarised): from 4.3 min (4 steps) to 9.3 min (7 steps) on 16 vCPUs (AMD EPYC), summing to 74 min.", "r²SCAN+U single point with band energies, 3 runs (48 atoms, 72 k-points, bands at 48 k-points, spin-polarised): 2.7 to 3.3 min each on 16 vCPUs (AMD EPYC), summing to 8.8 min.", "Together these used 22 vCPU-hours."]}}